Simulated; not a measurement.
{"formula": "V4WAl", "space_group": "Cmmm", "property": "orbital make-up of the electronic states", "method": {"name": "r²SCAN, with Löwdin's projections of the states", "program": "our DFT code", "known_error": "In our tests on 61 crystals, our DFT code and VASP agreed within 0.05 eV on a centre and 1 point on a share nine times in ten, but another choice of orbitals often changes a share by 10 to 60% of itself, and typically moves a centre by 0.1 eV, or by 0.3 for an early metal's d and 0.7 for a metal's p."}, "notes": ["Our DFT code projects the states on free atoms' orbitals, made orthogonal by Löwdin's method, and our own script averages over energy, so counts and shares are approximate.", "A shell's centre is the mean energy of the middle 80% of its filled states, over all its element's atoms, and its marks are the means around their 10% and 90% points. Its count includes its share of the bonds, so a formally empty shell has one too.", "Energies are from the Fermi level, and states are counted down to −17 eV. A shell may have gaps between its marks, so its centre is a mean and needn't be a level. Weight in a distant band can pull a mark far out, and the centre too.", "Densities of states are of both spins, and are converged to about 5%, except beside narrow peaks and in dips. Those at the Fermi level are averaged over about 0.1 eV, so beside a steep edge they take in its tail.", "The rest of the states lies in shells that aren't named, such as most elements' outer s, or in no orbital, as between the atoms. Most metals' empty p shells aren't projected on, so their neighbours' counts and shares take in part of that weight.", "These states are calculated without spin–orbit coupling, which would split W 5d."], "caution": "The crystal's structure or ground state is in some doubt; see the notes after the results.", "structure": {"cell": {"a": 4.294, "b": 9.068, "c": 4.335}, "sites": [["V", "4i", 0, 0.3291, 0], ["V", "4j", 0, 0.1754, 0.5], ["W", "2a", 0, 0, 0], ["Al", "2c", 0.5, 0, 0.5]], "relaxed_in": "r²SCAN", "starting_structure": "a calculated one from the Alexandria database"}, "values": {"filled_shells": {"V 3d": {"electrons_per_atom": 3.9, "centre_eV": -1.57, "lower_mark_eV": -3.5, "upper_mark_eV": -0.3}, "W 5d": {"electrons_per_atom": 5.1, "centre_eV": -2.2, "lower_mark_eV": -3.9, "upper_mark_eV": -0.8}, "Al 3p": {"electrons_per_atom": 2.6, "centre_eV": -2.92, "lower_mark_eV": -5.1, "upper_mark_eV": -0.7}}, "states_at_the_fermi_level_per_eV_per_atom": 0.9, "mean_states_per_eV_per_atom_in_ranges_from_the_fermi_level": {"−1.5 to 0 eV": 1.24, "−0.3 to 0 eV": 0.98, "0 to 0.3 eV": 0.82, "0 to 1.5 eV": 0.72}, "shares_at_the_fermi_level_percent": {"V 3d": 79, "W 5d": 7, "Al 3p": 4, "the rest": 11}, "states_at_the_fermi_level_per_eV_per_atom_of_its_element": {"V 3d": 1.06, "W 5d": 0.36, "Al 3p": 0.19}}, "ground_state": {"method": "r²SCAN", "program": "our DFT code", "energy_above_hull_meV_per_atom": 93, "magnetic_order": "antiferromagnetic", "kind_of_order_is_decided_in_this_method": false}, "notes_on_the_results": {"notes": ["Within 1.5 eV of the Fermi level the density of states, per eV and atom and averaged over about 0.1 eV, is highest (1.61) at −0.95 eV. It stays above half of that from −2.23 to +0.08 eV, which reaches beyond those 1.5 eV. Within 1.5 eV of the Fermi level it is lowest (0.31) at +1.00 eV.", "The remaining notes are on the crystal's structure and ground state.", "The magnetic order is undecided, since the lowest states are too close to rank with confidence. DFT often gives a metal weak moments that the real one lacks, so this one's may not be real.", "In its magnetic order, a distortion strains the crystal by up to 0.3% and shifts atoms by up to 0.02 Å, which is averaged out in the structure that is given."]}, "run_times": {"this_property": ["Our DFT code, r²SCAN single point with density of states (12 atoms, 280 k-points, 1,755-point k-mesh for the density of states, spin-polarised): 65 s on 16 vCPUs (AMD EPYC)."]}}